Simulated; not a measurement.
{"material": "amorphous SiO₂/largely crystalline HfO₂ with an oxide layer of 75% Rb and 25% Ti", "family": "dipole layers between amorphous silica and largely crystalline hafnia", "design": {"dopant": "Ti", "codopant": "Rb", "share": 75}, "added_cations_1e14_per_cm2": {"Rb": 5.44, "Ti": 1.81}, "method": "Learned potentials made this structure. NEP89 quenched the two films, and PET-MAD relaxed them, and then, with every mass set to 25 u, melted the middle of the stack at 5000 K, held it at 3200 K for 4.5 ps, cooled it to 1400 K in 9 ps and then to 100 K, and relaxed it. r²SCAN at 500 eV (PAW, Γ point, dipole correction) then relaxed it for up to 12 steps, towards 0.12 eV/Å. Atoms tagged 0 stayed where the potentials put them, and those tagged 2 moved as one body. The undoped stacks' and crystalline oxides' values were calculated beforehand in the DFT code, with the same PAW files. A threshold shift is the vacuum step of a blank, which is the same stack with a layer of HfO₂, less this stack's.", "check_against_measurements": "This method missed its check: for six elements, differences between mean shifts were 0.32 V off, where 0.25 was allowed and predicting no change gives 0.44. That supports a large change's direction, and not its size. The other quantities are unchecked. No measured shift was compared for Rb. Measured with Ti alone, in other stacks: about +0.25 V for 1 nm of its oxide (Maeng et al., Applied Physics Letters 96, 082905, 2010).", "limits": "There is no silicon channel, gate metal or fixed charge, and the layer was put at the interface by hand. The potentials have no explicit long-range electrostatics. PET-MAD's energies favour large dipoles more than r²SCAN's do, so it probably exaggerates differences between layers. The slab's free faces can set its gap. The melt's height is fixed by an assumed volume for each oxide, which the added thickness mostly repeats.", "note": "This is one small glass. Its step scatters from glass to glass by 0.6 to 1.2 V, depending on the layer, so only the mean of many is a prediction. A state's shares are as the DFT code divides it among the atoms, and another division would give other shares.", "zero_of_the_shifts": "The blank only adds HfO₂ to HfO₂, which should shift nothing, yet its vacuum step lies 0.26 ± 0.05 V from that of the stack with no layer, for an unknown cause. So the zero of these shifts is unsure by about that much, and those from the blank were mostly more negative than the measured ones.", "threshold_shift_of_all_cells_V": {"mean": -1.564, "standard_error": 0.106, "cells": 126, "mean_from_the_stack_with_no_layer": -1.302}, "r2SCAN": {"vacuum_step_hafnia_less_silica_eV": -0.439, "slab_gap_eV": 3.425, "highest_filled_state_shares": {"O": 0.94, "Si": 0.0, "Hf": 0.04, "Rb": 0.02, "Ti": 0.0}, "lowest_empty_state_shares": {"O": 0.2, "Si": 0.0, "Hf": 0.04, "Rb": 0.01, "Ti": 0.76}, "threshold_shift_V": -0.328, "largest_force_left_eV_per_angstrom": 0.1, "dopants": {"Rb": {"effective_coordination_number": 5.41, "oxygen_bond_angstrom": 2.884, "share_of_its_oxygens_on_Si": 0.58, "share_of_its_oxygens_on_Hf": 0.42}, "Ti": {"effective_coordination_number": 4.28, "oxygen_bond_angstrom": 1.905, "share_of_its_oxygens_on_Si": 0.0, "share_of_its_oxygens_on_Hf": 0.9}}, "Si_O_Si_bridges": 47, "oxygens_on_one_Si": 3, "O_O_bonds": 0}, "structure_from_the_learned_potentials": {"cell_angstrom": [10.5, 10.5, 29.0], "elements": "O Si Si O O Si Si O O Si O O O O O O Si Si O O O O O Si O O O O O Si O O Si Si Si O O O O O Si O Si O O Si O Si O O O O O O Si Si Si O Si O Si O O O O O Si Si Si O O O O O Hf O O O O O Hf O Hf O Hf O O O O Hf O O O O O Hf O Hf Hf O Hf O O Hf Hf O O O O Hf O O Hf O O Hf Hf O Hf Hf O Hf Hf O O O Hf O O O O Hf O Hf O O Hf Hf O O O O O O Rb O Rb O Rb Rb Rb O O O Ti Ti O Rb O", "tags": "100010010110110111110011000011111010011100101100100110011100101100100111222212212121221211222221122221211212112212211212111111212112211222111111111111111111111", "positions_angstrom": [[0.739, 4.234, 10.091], [0.858, 0.258, 6.419], [0.683, 7.931, 6.071], [0.767, 7.976, 7.701], [8.174, 2.123, 13.342], [5.648, 7.048, 6.326], [1.409, 3.101, 6.484], [4.383, 5.695, 12.27], [6.904, 7.275, 5.274], [3.148, 1.252, 11.513], [0.492, 8.774, 12.08], [8.52, 2.298, 7.947], [4.264, 0.664, 10.44], [6.523, 10.288, 11.542], [2.857, 6.079, 7.791], [2.423, 10.388, 12.019], [2.788, 6.238, 12.524], [5.772, 0.289, 10.19], [7.89, 7.872, 10.437], [2.053, 8.863, 9.9], [10.346, 3.455, 6.226], [1.143, 9.414, 5.537], [3.724, 1.988, 12.765], [9.857, 9.721, 11.411], [4.306, 6.373, 5.67], [8.108, 4.556, 6.725], [7.948, 8.412, 7.358], [8.141, 2.042, 5.474], [8.574, 9.168, 12.355], [7.662, 2.603, 9.277], [9.528, 5.814, 11.401], [2.427, 6.323, 10.644], [5.442, 6.453, 11.305], [8.178, 8.204, 5.737], [7.178, 8.793, 11.586], [1.36, 10.481, 7.942], [1.685, 6.778, 5.543], [2.134, 2.079, 10.547], [6.068, 9.496, 9.266], [2.889, 7.911, 12.439], [8.206, 0.493, 6.027], [6.148, 6.028, 7.474], [9.143, 2.222, 12.106], [6.993, 0.261, 7.122], [1.365, 5.325, 12.559], [2.027, 8.911, 11.526], [1.627, 2.932, 8.071], [8.802, 3.104, 6.55], [10.07, 9.522, 9.779], [5.395, 8.51, 7.055], [6.852, 3.969, 8.976], [8.495, 2.698, 10.652], [4.815, 6.504, 9.802], [9.749, 0.4, 6.541], [2.838, 5.842, 6.197], [2.002, 3.343, 9.568], [8.248, 6.283, 10.523], [6.89, 5.659, 11.22], [6.639, 9.308, 7.79], [1.596, 1.596, 5.851], [0.261, 4.71, 11.55], [2.412, 4.269, 5.911], [5.913, 7.868, 12.057], [6.5, 1.544, 9.551], [9.667, 7.594, 5.548], [8.064, 9.692, 5.032], [3.323, 5.854, 9.397], [0.899, 9.18, 8.792], [7.376, 5.182, 8.042], [8.469, 5.914, 8.974], [10.252, 3.405, 12.382], [3.384, 4.208, 9.529], [4.621, 6.576, 22.156], [4.291, 8.325, 23.967], [3.142, 10.076, 23.541], [7.1, 4.826, 23.921], [0.786, 4.796, 20.195], [9.544, 8.329, 23.964], [7.142, 10.079, 21.962], [3.655, 2.94, 18.332], [0.478, 1.326, 22.435], [0.878, 6.729, 18.522], [5.735, 4.825, 22.443], [3.544, 6.483, 18.33], [3.145, 3.076, 23.539], [1.847, 4.831, 23.917], [8.869, 10.212, 18.273], [7.148, 6.57, 21.96], [6.186, 3.004, 18.411], [9.94, 1.445, 18.74], [4.618, 3.076, 22.148], [4.617, 10.079, 22.157], [9.869, 6.58, 22.152], [1.846, 1.326, 23.907], [9.543, 4.831, 23.968], [2.129, 10.092, 19.897], [0.878, 2.951, 18.332], [8.398, 6.576, 23.544], [5.733, 1.328, 22.446], [9.541, 1.322, 23.963], [8.396, 3.077, 23.55], [8.462, 8.309, 19.916], [1.893, 3.08, 21.955], [4.754, 1.278, 18.785], [4.755, 4.739, 18.553], [7.148, 3.077, 21.963], [1.96, 0.16, 15.514], [9.869, 3.08, 22.159], [0.701, 8.484, 20.284], [2.846, 6.131, 16.241], [9.863, 10.076, 22.146], [7.102, 8.326, 23.913], [2.219, 6.54, 19.918], [1.893, 10.073, 21.954], [1.897, 6.576, 21.955], [2.194, 3.045, 19.844], [7.451, 6.522, 19.721], [4.287, 1.331, 23.967], [7.371, 10.082, 19.783], [3.145, 6.575, 23.542], [6.035, 6.611, 18.291], [10.322, 4.866, 18.327], [4.72, 8.303, 18.571], [0.902, 10.288, 18.296], [3.469, 10.151, 18.2], [3.279, 8.346, 20.007], [0.484, 4.83, 22.44], [5.933, 1.164, 20.346], [1.85, 8.328, 23.912], [8.556, 4.744, 19.878], [1.09, 5.142, 16.609], [8.396, 10.075, 23.543], [7.099, 1.33, 23.922], [10.028, 8.322, 18.507], [8.911, 3.109, 18.043], [4.289, 4.822, 23.962], [0.482, 8.33, 22.436], [5.731, 8.327, 22.443], [3.327, 4.764, 20.069], [5.983, 10.057, 18.261], [6.081, 4.798, 20.246], [0.705, 1.325, 20.346], [3.306, 8.172, 16.473], [8.4, 1.528, 20.048], [7.058, 3.595, 15.847], [5.95, 8.361, 20.248], [9.639, 0.094, 14.877], [8.931, 6.531, 18.111], [5.906, 3.223, 12.142], [2.22, 2.936, 14.915], [10.315, 6.794, 14.471], [4.349, 4.876, 16.512], [9.93, 0.793, 11.783], [2.824, 6.176, 14.241], [7.5, 3.235, 19.77], [1.946, 9.51, 16.76], [3.276, 1.281, 20.194], [4.28, 9.754, 14.15], [0.341, 8.545, 16.564]]}, "structure_after_r2SCAN": {"cell_angstrom": [10.5, 10.5, 29.0], "elements": "O Si Si O O Si Si O O Si O O O O O O Si Si O O O O O Si O O O O O Si O O Si Si Si O O O O O Si O Si O O Si O Si O O O O O O Si Si Si O Si O Si O O O O O Si Si Si O O O O O Hf O O O O O Hf O Hf O Hf O O O O Hf O O O O O Hf O Hf Hf O Hf O O Hf Hf O O O O Hf O O Hf O O Hf Hf O Hf Hf O Hf Hf O O O Hf O O O O Hf O Hf O O Hf Hf O O O O O O Rb O Rb O Rb Rb Rb O O O Ti Ti O Rb O", "tags": "100010010110110111110011000011111010011100101100100110011100101100100111222212212121221211222221122221211212112212211212111111212112211222111111111111111111111", "positions_angstrom": [[0.793, 4.295, 10.042], [0.858, 0.258, 6.419], [0.683, 7.931, 6.071], [0.767, 7.976, 7.701], [8.308, 2.102, 13.312], [5.648, 7.048, 6.326], [1.409, 3.101, 6.484], [4.439, 5.709, 12.19], [6.904, 7.275, 5.274], [3.229, 1.287, 11.441], [0.553, 8.819, 12.065], [8.52, 2.298, 7.947], [4.253, 0.594, 10.332], [6.541, 10.299, 11.53], [2.857, 6.079, 7.791], [2.432, 10.482, 11.984], [2.856, 6.314, 12.414], [5.788, 0.295, 10.176], [7.942, 7.884, 10.381], [2.071, 8.897, 9.874], [10.346, 3.455, 6.226], [1.143, 9.414, 5.537], [3.945, 1.991, 12.631], [9.907, 9.737, 11.379], [4.306, 6.373, 5.67], [8.108, 4.556, 6.725], [7.948, 8.412, 7.358], [8.141, 2.042, 5.474], [8.616, 9.197, 12.298], [7.674, 2.617, 9.285], [9.584, 5.849, 11.362], [2.491, 6.352, 10.589], [5.504, 6.464, 11.249], [8.178, 8.204, 5.737], [7.23, 8.813, 11.522], [1.36, 10.481, 7.942], [1.685, 6.778, 5.543], [2.19, 2.141, 10.534], [6.122, 9.488, 9.278], [3.02, 7.99, 12.294], [8.206, 0.493, 6.027], [6.148, 6.028, 7.474], [9.236, 2.24, 12.051], [6.993, 0.261, 7.122], [1.437, 5.385, 12.488], [2.082, 9.0, 11.496], [1.627, 2.932, 8.071], [8.802, 3.104, 6.55], [10.069, 9.503, 9.753], [5.395, 8.51, 7.055], [6.852, 3.969, 8.976], [8.529, 2.736, 10.637], [4.878, 6.533, 9.745], [9.749, 0.4, 6.541], [2.838, 5.842, 6.197], [2.046, 3.384, 9.543], [8.304, 6.301, 10.484], [6.951, 5.67, 11.178], [6.639, 9.308, 7.79], [1.596, 1.596, 5.851], [0.326, 4.753, 11.512], [2.412, 4.269, 5.911], [5.99, 7.868, 12.006], [6.523, 1.552, 9.566], [9.667, 7.594, 5.548], [8.064, 9.692, 5.032], [3.389, 5.867, 9.362], [0.899, 9.18, 8.792], [7.376, 5.182, 8.042], [8.5, 5.907, 8.939], [10.322, 3.438, 12.322], [3.441, 4.224, 9.479], [5.19, 6.64, 21.704], [4.859, 8.389, 23.514], [3.711, 10.14, 23.089], [7.668, 4.89, 23.468], [1.342, 4.924, 19.728], [10.112, 8.393, 23.512], [7.711, 10.143, 21.509], [4.22, 2.976, 17.877], [1.047, 1.39, 21.982], [1.666, 6.841, 17.867], [6.304, 4.889, 21.99], [4.202, 6.602, 18.001], [3.714, 3.14, 23.086], [2.416, 4.895, 23.465], [9.457, 10.252, 17.826], [7.717, 6.634, 21.507], [6.751, 3.089, 17.952], [10.508, 1.487, 18.323], [5.187, 3.14, 21.696], [5.185, 10.143, 21.704], [10.438, 6.644, 21.699], [2.415, 1.39, 23.455], [10.112, 4.895, 23.515], [2.735, 10.168, 19.469], [1.46, 2.969, 17.907], [8.967, 6.64, 23.092], [6.302, 1.392, 21.993], [10.11, 1.386, 23.51], [8.965, 3.141, 23.097], [9.044, 8.378, 19.472], [2.462, 3.144, 21.502], [5.339, 1.347, 18.341], [5.279, 4.806, 18.083], [7.717, 3.141, 21.51], [2.431, 0.257, 15.138], [10.438, 3.144, 21.706], [1.302, 8.45, 19.822], [3.048, 6.277, 16.062], [10.431, 10.14, 21.694], [7.67, 8.39, 23.46], [2.792, 6.638, 19.476], [2.462, 10.137, 21.501], [2.466, 6.64, 21.502], [2.774, 3.095, 19.403], [7.992, 6.596, 19.279], [4.856, 1.395, 23.514], [7.953, 10.139, 19.33], [3.714, 6.639, 23.09], [6.661, 6.678, 17.779], [10.81, 4.844, 17.912], [5.278, 8.386, 18.122], [1.463, 10.321, 17.902], [4.05, 10.244, 17.764], [3.874, 8.457, 19.592], [1.052, 4.894, 21.987], [6.532, 1.26, 19.888], [2.418, 8.392, 23.459], [9.074, 4.782, 19.463], [1.291, 5.1, 16.17], [8.965, 10.139, 23.091], [7.668, 1.394, 23.469], [10.622, 8.363, 18.089], [9.489, 3.158, 17.612], [4.858, 4.886, 23.509], [1.051, 8.394, 21.984], [6.3, 8.391, 21.99], [3.872, 4.815, 19.592], [6.581, 10.138, 17.801], [6.614, 4.884, 19.796], [1.289, 1.376, 19.904], [3.803, 8.257, 16.135], [8.984, 1.577, 19.612], [7.866, 3.792, 15.51], [6.538, 8.408, 19.78], [10.016, 0.159, 14.725], [9.566, 6.58, 17.747], [6.05, 3.344, 12.382], [2.709, 2.99, 14.955], [10.384, 6.794, 14.375], [4.559, 4.989, 16.141], [10.004, 0.818, 11.692], [2.908, 6.336, 14.099], [8.022, 3.288, 19.362], [2.449, 9.589, 16.359], [3.872, 1.351, 19.766], [4.682, 9.803, 13.853], [0.847, 8.621, 16.123]]}, "run_times": ["melt and quench of 2 cells with the learned potential PET-MAD, 64 runs (159 atoms): 2,963 to 5,869 s each on 4 vCPUs (AMD EPYC, Intel Xeon).", "r²SCAN relaxation, 126 runs (159 atoms): 98 to 1,283 s each on 16 vCPUs (AMD EPYC, Intel Xeon).", "HSE06 single point, 4 runs (159 atoms): 597 to 708 s each on 16 vCPUs (AMD EPYC)."]}